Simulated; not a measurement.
{"formula": "Ti2VCo3", "space_group": "P-3m1", "property": "electric field gradients and quadrupole couplings", "method": {"name": "r²SCAN", "program": "dft", "known_error": "In our tests on 74 crystals, none a known magnet or with a U, 83 quadrupole couplings lay typically 10% from the measured ones, but small ones can be far off, and in four salts with nearly degenerate d orbitals Fe's Mössbauer splittings were mostly 1.6 to 3 times too large."}, "notes": ["The gradients are for atoms at rest. Vzz is the tensor's principal value of largest size. A coupling is the size of eQVzz/h, for the isotope's tabulated quadrupole moment Q (Stone, IAEA, INDC(NDS)-0833, 2021). A site's number counts its element's sites in the structure's order.", "The gradients are those of the magnetic state, whose order, uneven filling of the orbitals or slight distortion can give a site a gradient or an asymmetry that the structure's symmetry forbids. Where it makes a site's atoms differ, the largest is given. An NQR line leaves out the hyperfine field of that order, which would split it.", "The remaining notes are on the crystal's structure and ground state.", "r²SCAN puts the magnetic metals Cr, Fe and Co too low in energy beside many of their compounds, so one that has been made can seem unstable, most of all where that element is among its competing phases.", "r²SCAN can give a metal moments that are too large, or that the real one lacks, and can choose the wrong order."], "caution": "Some of these results are doubtful; see the notes after them.", "structure": {"cell": {"a": 4.177, "c": 5.124}, "sites": [["Ti", "2d", "1/3", "2/3", 0.3233], ["V", "1a", 0, 0, 0], ["Co", "1b", 0, 0, 0.5], ["Co", "2d", "1/3", "2/3", 0.8311]], "relaxed_in": "r²SCAN", "starting_structure": "a calculated one from the Alexandria database"}, "values": {"sites": {"Ti": {"Vzz_1e21_V_per_m2": 0.29, "asymmetry": 0.0, "isotope": "49Ti", "quadrupole_coupling_size_MHz": 1.71, "highest_NQR_line_MHz": 0.366}, "V": {"Vzz_1e21_V_per_m2": -0.43, "asymmetry": 0.0, "Vzz_axis": "along c (towards a neighbouring Co)", "isotope": "51V", "quadrupole_coupling_size_MHz": 0.545, "highest_NQR_line_MHz": 0.117}, "Co1": {"Vzz_1e21_V_per_m2": -2.12, "asymmetry": 0.0, "isotope": "59Co", "quadrupole_coupling_size_MHz": 21.5, "highest_NQR_line_MHz": 4.62}, "Co2": {"Vzz_1e21_V_per_m2": 1.11, "asymmetry": 0.0, "isotope": "59Co", "quadrupole_coupling_size_MHz": 11.3, "highest_NQR_line_MHz": 2.42}}}, "ground_state": {"method": "r²SCAN", "program": "dft", "energy_above_hull_meV_per_atom": 6, "magnetic_order": "ferromagnetic"}, "notes_on_the_results": {"notes": ["By Löwdin's projections, V's d orbitals hold 3.99 electrons, and dxy + dx²−y² − (dxz + dyz)/2 − dz² is −0.01, with z along the axis of Vzz. These counts move charge from anions to cations, so they compare only between sites with like neighbours, and to about 0.03 electron. A positive imbalance makes Vzz more positive, but uneven p orbitals, which aren't counted, often outweigh it.", "At Ti, Co1 and Co2, a coarser mesh of k-points may change the gradient by up to a quarter, or by 0.04 × 10²¹ V/m² where it is small."]}, "run_times": {"this_property": ["r²SCAN single point with electric field gradients, 2 runs (6 atoms, spin-polarised): 35 s (2,250 k-points) and 63 s (6,174 k-points) on 16 vCPUs (AMD EPYC).", "r²SCAN single point (6 atoms, 1,152 k-points, spin-polarised): 39 s on 4 vCPUs (AMD EPYC).", "Together these used 29 vCPU-minutes."]}}